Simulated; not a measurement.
{"formula": "NiPtGe2", "space_group": "P2_1/m", "property": "optical response and colour of a metal", "method": {"name": "r²SCAN", "program": "dft", "known_error": "In our tests on 21 metals, its reflectance near 633 nm missed the measured one by 4 percentage points in the median, but by 19 to 28 in copper, TiN and AuAl₂, and in an earlier test by 38 in VN."}, "notes": ["The spectrum is that of independent particles, without local fields or spin–orbit coupling. The free electrons' damping isn't calculated, but taken as 0.1 eV. The transitions between bands are smeared by 0.1 eV, and their lifetimes, which would smooth peaks and dips, are left out.", "A reflectance is a flat surface's at normal incidence, and the colour is that of its mirror reflection in daylight. They and ε are means over polarisations. The film is free-standing and has that mean ε, and the sunlight is AM1.5G. The sphere is far smaller than the wavelength, and a value for a range is a mean over photon energy.", "The lowest plasmon is taken as the first energy at which ε₁ rises through zero with an ε₂ under 2, or under 5 if that zero is sharp. The strongest peak of energy loss can lie far higher. Over 8 eV ε₁ often grazes zero, so the plasmon can be many eV wide, and another zero could have counted. Its energy hasn't been tested against measurement."], "values": {"unscreened_plasma_energy_of_free_electrons_eV": 4.64, "least_unscreened_plasma_energy_over_polarisations_eV": 4.18, "polarisation_of_plasmon_and_onset": "in the direction in which the crystal conducts best", "lowest_plasmon_eV": 18.73, "interband_onset_eV": null, "reflectance_percent": {"450 nm": 50, "550 nm": 51, "633 nm": 51, "650 nm": 51}, "permittivity_at_633_nm": {"ε1": 4.6, "ε2": 20}, "interband_ε2": {"0.5 eV": 49, "0.75 eV": 29, "1 eV": 19, "1.25 eV": 21, "1.5 eV": 22, "2 eV": 20, "3 eV": 16, "5 eV": 11}, "colour_CIELAB": {"L*": 77, "a*": -1, "b*": 1, "C*": 1}, "sunlight_absorbed_by_an_opaque_piece_percent": 45, "daylight_through_a_10_nm_film_percent": 23, "width_of_hyperbolic_range_eV": 0.0, "absorption_of_a_small_sphere_in_water_um2_per_um3": {"400 to 700 nm": 12, "700 to 1350 nm": 5.7}, "mean_interband_ε2_from_800_to_2500_nm": 26}, "structure": {"cell": {"a": 5.458, "b": 3.604, "c": 6.061, "beta": 90.06}, "sites": [["Ni", "2e", 0.0036, 0.25, 0.3036], ["Pt", "2e", 0.4998, 0.25, 0.1997], ["Ge", "2e", 0.1734, 0.25, 0.9118], ["Ge", "2e", 0.7105, 0.25, 0.583]], "relaxed_in": "r²SCAN", "starting_structure": "a calculated one from the Open Quantum Materials Database"}, "ground_state": {"method": "r²SCAN", "program": "dft", "energy_above_hull_meV_per_atom": 0, "magnetic_order": "none"}, "notes_on_the_results": {"notes": ["The free electrons' plasma energy is 4.64 eV (5.3 along b, 4.4 at 44° from a and 4.2 at 44° from c). The plasmon is given for light polarised in the direction in which the crystal conducts best. That polarisation's ε₁ first rises through zero at 1.28 eV, but with an ε₂ of 27 that is too damped to count as a plasmon. The lowest zero that is sharp, or has little loss, is the plasmon at 18.73 eV.", "For light polarised in the direction in which the crystal conducts best, the ε₂ of the transitions between bands is already over 1 at 0.3 eV, the lowest energy that is looked at, so no onset is given. A clear window, in which it stays under 1 just above the plasmon, is looked for only where the plasmon lies under 5 eV.", "At 633 nm, by axis, ε is 0.50 + 24i along b, 1.7 + 21i at 11° from c and 12 + 14i at 11° from a. Depending on the polarisation, the reflectance runs from 43 to 57%, a contrast of 13 points by the unrounded values.", "The absorption of a small sphere of it in water has no strong, clear peak between 0.5 and 5 eV, but rises to 46 μm² per μm³ by 5 eV. The sphere's plasmon needs ε₁ near −3.5 and a small ε₂.", "From 2.07 eV to 3.59 eV, ε₁ is negative for one polarisation and positive for another, and that is the widest of several such stretches. But to count as hyperbolic it has to be larger in size than ε₂ in both, and no such range is 0.05 eV wide. Within that stretch it comes nearest at 2.40 eV, where ε is −3.3 + 20i along b and 12 + 18i nearly perpendicular to the bc plane."]}, "run_times": {"this_property": ["r²SCAN single point with independent-particle optics (8 atoms, 480 k-points, 240-point k-mesh for the optics, 123 bands, k·p interpolation between the k-points): 1.9 min on 4 vCPUs (AMD EPYC)."]}}